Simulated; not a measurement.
{"formula": "Ca5Al2Sb6", "space_group": "Pbam", "property": "point defect", "of": {"defect": "Te on Sb's site", "site": ["Sb", "4h", 0.1562, 0.0939, 0.5]}, "method": {"name": "DD-RSH-CAM supercell at one k-point, with the atoms held where r²SCAN+rVV10 left them after a search in PBEsol, and corrected for its size", "program": "VASP 6.6.1, with our DFT code for the band gap and the permittivities, and pydefect 0.10.1 for the correction", "known_error": "Seventeen donors' levels were 0.19 eV from measured ones on average, but the six deeper than 0.1 eV were 0.4 off and the worst 1.7."}, "notes": ["Those differ slightly, which adds to the error of any difference between the runs, and can by itself fail a check.", "VASP then ran DD-RSH-CAM on four of the defect's structures and on the perfect cell, with the atoms held. Those are the states that were stable in r²SCAN or might become so, and the hybrid hasn't tested any other charge. The valence-band top is the perfect cell's highest level, moved by r²SCAN's step from its k-point to the true top, and the gap of 0.6 eV is DD-RSH-CAM's by our DFT code. These values leave out spin–orbit coupling, which narrows the ground state's gap by 0.06 eV. DD-RSH-CAM's share of exact exchange falls from 100% at short range to 8% at long range, which is the inverse of the crystal's electronic permittivity, and is half way between at 0.4 Å.", "Only the nearest neighbours are listed, so longer bonds may be left out.", "A shallow level's depth isn't the hybrid's own, since the model takes its mass and permittivity from the study in r²SCAN."], "caution": "Some of these results are doubtful; see the notes after them.", "structure": {"cell": {"a": 12.033, "b": 14.018, "c": 4.456}, "sites": [["Ca", "2a", 0, 0, 0], ["Ca", "4g", 0.0922, 0.2477, 0], ["Ca", "4g", 0.1742, 0.513, 0], ["Al", "4h", 0.169, 0.7117, 0.5], ["Sb", "4g", 0.1612, 0.8212, 0], ["Sb", "4h", 0.0241, 0.4002, 0.5], ["Sb", "4h", 0.1562, 0.0939, 0.5]], "relaxed_in": "r²SCAN+rVV10", "starting_structure": "a calculated one from the Materials Project"}, "values": {"host_band_gap_eV": 0.62, "stable_charges": [1, 0], "further_charges_may_be_stable": true, "transition_levels": [{"charges": "+1/0", "above_valence_band_eV": 0.6, "below_conduction_band_eV": 0.02, "kind": "shallow donor"}]}, "ground_state": {"method": "r²SCAN+rVV10", "program": "our DFT code", "energy_above_hull_meV_per_atom": 0, "magnetic_order": "none"}, "notes_on_the_results": {"notes": ["Charges from +1 to −1 were calculated, in a supercell of 78 atoms whose images lie 12.0 Å apart. There, at one mean-value k-point, away from Γ, VASP relaxed 13 defect structures with PBEsol, and then, with r²SCAN+rVV10, the best at each charge that the defect held. A relaxation stops, often at its first step in the second functional, once it is predicted to gain under 4 meV more in the first or 8 meV in the second, and that gain is counted. One that runs out of steps may have up to 50 meV left. The size correction (after Kumagai and Oba) uses a static permittivity of 15.3 to 18.9 by axis, from our DFT code's perturbation theory with r²SCAN. That functional gives this crystal a direct gap of only 0.39 eV, so the permittivity is a rough one, from a coarse k-mesh that avoids the points of high symmetry. Of three sites it is on the one that is lowest at a charge of +1, by 0.19 and 0.60 eV in PBEsol. Its other charges were started only there, and on another site its levels may differ.", "As the Fermi level rises through the gap, the defect's charge goes from +1 to 0. (+1/0) is shallow: no deeper state of its electron was found, and a hydrogen-like model with a calculated band mass of 0.38 free-electron masses binds it by roughly 0.019 eV. No negative state was found to be stable in the gap (but no starting structure put a second electron into the first one's distortion).", "Counting from the valence-band top, the study from r²SCAN+rVV10's energies, in HSE06's gap of 0.6 eV, has (+1/0) at 0.45 eV. That puts (+1/0) 0.18 eV below HSE06's conduction-band bottom. That study's energy at a charge of 0 isn't plain r²SCAN's, whose self-interaction tends to spread a carrier. The trapped electron's energy is taken from its orbital, as calculated in the same structure without that carrier. Not all of that study's levels are settled.", "At a charge of +1, it has 1 Al at 2.76 Å and 6 Ca at 3.24 to 3.28 Å, where Sb had 1 Al at 2.67 Å and 6 Ca at 3.19 to 3.23 Å.", "At a charge of −1 the extra electrons spread widely from each of the search's usual starting structures that settled in PBEsol, whose conduction band lies too low. So four distorted starting structures were relaxed again at a k-point where that band lies 0.17 eV higher. None gave a settled structure with those electrons localised in the gap. A DX centre isn't ruled out.", "The remaining notes are on the crystal's structure and ground state.", "The ground state's band edges weren't searched for again with spin–orbit coupling, so its gap with that may be too wide.", "In r²SCAN+rVV10, a gap as narrow as this crystal's is often half the real one, or less."]}, "run_times": {"this_property": ["Our DFT code, r²SCAN DFPT permittivity and Born charges with their ground state (26 atoms, 81 k-points, 216-point k-mesh for the density and further k-points of its own for the field's response): 3.6 min on 16 vCPUs (AMD EPYC).", "Our DFT code, RPA@r²SCAN dielectric matrix at one q-point with its ground state (26 atoms, 2 k-points, 3,135 empty bands, 100 eV screening cutoff): 4.3 min on 16 vCPUs (Intel Xeon).", "Our DFT code, DD-RSH-CAM single point (26 atoms, 12 k-points): 3.6 min on 32 vCPUs (Intel Xeon).", "Our DFT code, DD-RSH-CAM's screened stand-in single point with band energies (26 atoms, 12 k-points, bands at 3 k-points): 5.0 min on 32 vCPUs (Intel Xeon).", "Our DFT code, r²SCAN single point, 2 runs (26 atoms): 22 s (12 k-points) and 56 s (81 k-points) on 4 vCPUs (Intel Xeon).", "Our DFT code, r²SCAN single point with band energies (26 atoms, 40 k-points, bands at 71 k-points): 4 s on one H100 GPU.", "Our DFT code, r²SCAN single point with band energies, 2 runs (26 atoms, 40 k-points): 28 s (bands at 12 k-points) and 73 s (bands at 7 k-points) on 4 vCPUs.", "Our DFT code, HSE06 single point with band energies (26 atoms, 12 k-points, bands at 2 k-points): 4.8 min on 32 vCPUs (Intel Xeon).", "Our DFT code, r²SCAN single point with band energies (26 atoms, 32 k-points, bands at 4 k-points): 11 s on 16 vCPUs (Intel Xeon).", "Our DFT code, r²SCAN DFPT permittivity and Born charges with their ground state (26 atoms, 12 k-points): 5.2 min on 16 vCPUs (AMD EPYC).", "Our DFT code, r²SCAN DFPT Γ-point phonons with their ground state (26 atoms, 12 k-points): 36 min on 16 vCPUs (Intel Xeon).", "pydefect, finite-size charge corrections, 20 runs: 2 to 4 s each on 4 vCPUs, summing to 51 s.", "Its runs, timed or not, include those on the perfect crystal, and the semilocal search for the defect's structures."]}}